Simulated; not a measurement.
{"step": "CHC* → CH* + C*", "face": "Ir(100)", "about": "Part of a network of reactions for the thermal atomic layer deposition of Ir on itself. The slab was cut from the crystal at rev-vdW-DF2's lattice (a = 3.859 Å), and is 7.7 Å thick, with its lowest 60% of atoms held. In rev-vdW-DF2 its surface energy is 22% above that of the lowest face that was tried, (111). In rev-vdW-DF2's tests of this slab with Cl, CO and an adatom, a finer k-mesh than the energies' moved an energy of adsorption by up to 0.009 eV (0.5%), a wider cell (where the site was the same) by 0.02 eV (0.9%), and more held layers by 0.06 eV (3.3%), where the percentages are of those energies' mean size. This face is as it was cut. A real clean Ir(100) takes on a denser, nearly hexagonal top layer, which many adsorbates undo, and which wasn't calculated.", "method": "Plane-wave PAW DFT in our DFT code. rev-vdW-DF2 made the structures and vibrations, from starts that learned potentials proposed, and r²SCAN+rVV10, optB88-vdW and RPBE are single points on those structures. optB88-vdW is close kin to rev-vdW-DF2, so their agreement shows little, and RPBE has no dispersion, so it binds large fragments too weakly. A star marks what is adsorbed. Each fragment is alone in its cell on a clean face, where a film that grows is crowded and rough. Energies are electronic, with no zero-point energy unless they say so. The slab is Ir80, with its lowest 48 atoms held, in a cell of 1.19 nm² by 22.5 Å, with a dipole correction. Its k-mesh is 2×2 shifted for structures and 3×3 shifted for energies, which are extrapolated from a Gaussian smearing of 0.2 eV. Each energy had a search for lower electronic states. rev-vdW-DF2's also tested for a magnet, and the other methods have spin only where it found one. Wavenumbers are with the slab held still, so by the reduced mass the stretch of a bond to one of its atoms is too low, by up to about half where that atom is much the lighter. Reactants and products are each at their lowest found, and apart, from runs that aren't among those timed here. Atoms count as bonded within 1.22 times the sum of their covalent radii plus 0.1 Å, and hollows of different stacking aren't told apart.", "search": "The learned potential PET-MAD began 18 scans and 40 guesses with the bonds half made, and refined the lowest, which it also tried at 24 other places. Another learned potential climbed from 32 copies of the lowest tops. DFT tried 2 of the lowest paths, and a lower one may exist. Moves between sites and conformers are taken to be faster than the step. One calculator jumped between all these structures, which is the likely cause of any warning on its trajectory's energy.", "known_errors": ["Against 15 barriers of small molecules on Ru, Rh, Ir and NiAl, derived from measurements (three are those of functionals that match molecular beams, one of them RPBE), the mean absolute error was 0.41 eV (46% of the mean size) in rev-vdW-DF2, 0.50 (55%) in r²SCAN+rVV10, 0.35 (39%) in optB88-vdW and 0.16 (18%) in RPBE. On average rev-vdW-DF2 put the 7 from the gas 0.56 eV (77%) too low, the 5 splittings on the surface 0.29 eV (31%) too low and the 3 recombinations 0.28 eV (22%) too high. In rev-vdW-DF2, 29 differences between them of over 0.2 eV (0.87 on average) were 58% off, and 86% had the right sign. So rev-vdW-DF2 missed our pass mark (0.2 eV and 25%, with differences under 50% off and 85% right in sign). RPBE met it. Trends between faces are barely tested. No measured case had a halogen, a precursor or a large ligand, or was on Mo or a silicide.", "A random 162 steps were searched again on PET-MAD alone, about three times as hard and from another seed. In rev-vdW-DF2 its top was over 0.1 eV lower (about 14% of a typical barrier) in 24, and that much higher in 11. Only 10 of the lower ones were converged saddles that lead to the products, and those were at most 0.5 eV lower.", "As a test of the program alone, VASP made r²SCAN+rVV10 single points on the same structures for 1099 steps of smaller fragments without spin. Its barriers differed from our DFT code's by a mean 0.004 eV (0.6% of their mean size), and by at most 0.03."], "outcome": "The top is a saddle that was converged on DFT's forces, with a negative curvature along its mode. DFT relaxations from its two sides gave the structures before and after it. Those could stop at 0.05 eV/Å, so either may be a shelf and no true minimum.", "top_above_the_reactants_eV": {"rev-vdW-DF2": 1.35, "r²SCAN+rVV10": 1.35, "optB88-vdW": 1.4, "RPBE": 1.35, "range": "0.05 eV, 4% of their mean size (0.05 eV without RPBE)"}, "reaction_energy_eV": {"rev-vdW-DF2": -0.58, "r²SCAN+rVV10": -0.71, "optB88-vdW": -0.47, "RPBE": -0.56, "range": "0.24 eV, 41% of their mean size (0.24 eV without RPBE)", "signs": "agree"}, "rates": {"about": "By transition-state theory, at kT/h over the highest in free energy of the top and the two sides, with no tunnelling, diffusion or count of equivalent paths. Where two fragments meet, a constant is per site, and is to be multiplied by both coverages. The adsorbate's atoms vibrate harmonically on a rigid slab, with imaginary modes and those under 50 cm⁻¹ raised to that, which understates the entropy of what is loosely bound.", "°C": [200, 300, 400], "forward": {"rev-vdW-DF2_zero_point_change_to_the_top_eV": -0.07, "rev-vdW-DF2_prefactor_over_the_top_at_300_°C_per_s": "7.9e+12", "log10_rate_constant_per_s": {"rev-vdW-DF2": [-0.8, 1.6, 3.3], "r²SCAN+rVV10": [-0.9, 1.6, 3.3], "optB88-vdW": [-1.4, 1.1, 2.9], "RPBE": [-0.8, 1.6, 3.3], "range": [0.6, 0.5, 0.4], "range_without_RPBE": [0.6, 0.5, 0.4]}}, "backward": {"rev-vdW-DF2_zero_point_change_to_the_top_eV": -0.02, "rev-vdW-DF2_prefactor_over_the_top_at_300_°C_per_s": "7.8e+12", "log10_rate_constant_per_s": {"rev-vdW-DF2": [-7.6, -4.0, -1.4], "r²SCAN+rVV10": [-8.9, -5.1, -2.4], "optB88-vdW": [-7.0, -3.5, -1.0], "RPBE": [-7.3, -3.8, -1.3], "range": [1.9, 1.6, 1.4], "range_without_RPBE": [1.9, 1.6, 1.4]}}}, "in_rev-vdW-DF2": {"apart": {"CHC*": "C to 2 Ir (×2)", "CH*": "C to 4 Ir", "C*": "C to 4 Ir"}, "along_the_path": {"before": {"eV_against_the_top_on_the_structures_mesh": -1.36, "parting_C1–C2_Å": 1.41, "bonded": "C to 2 Ir (×2)"}, "top": {"eV_against_the_top_on_the_structures_mesh": 0.0, "parting_C1–C2_Å": 1.95, "bonded": "C to 4 Ir; C to 2 Ir"}, "after": {"eV_against_the_top_on_the_structures_mesh": -1.6, "parting_C1–C2_Å": 2.98, "bonded": "C to 4 Ir (×2)"}}, "at_the_top": {"bonds_to_the_slab_Å": {"C1–Ir(s)": [2.03, 2.03, 2.15, 2.15], "C2–Ir(s)": [1.96, 1.96]}, "own_bonds_Å": {"C2–H3": 1.1}, "bader_charge_e": -0.66, "bader_charges_e": {"C1": -0.5, "C2": -0.28, "H3": 0.13}, "work_function_eV": {"clean": 5.81, "with_it": 5.54}, "d_band_centre_of_the_bonded_atoms_when_clean_eV": -2.02, "largest_move_of_a_slab_atom_Å": 0.19, "wavenumbers_cm-1": "419i 284 354 426 535 630 729 814 3046", "structure_Å": "C1 0.00 0.00 0.78; C2 1.82 0.00 1.46; H3 2.05 0.00 2.53; Ir(s) -1.31 1.38 0.08; Ir(s) -1.31 -1.38 0.08; Ir(s) 1.48 1.43 0.17; Ir(s) 1.48 -1.43 0.17"}}, "run_times": ["a search for a fragment's poses with the learned potential PET-MAD (83 atoms): 199 s on 16 vCPUs (AMD EPYC).", "a search for a step's saddles with the learned potential PET-MAD (83 atoms): 769 s on 16 vCPUs (AMD EPYC).", "rev-vdW-DF2 search for a saddle and its ends in our DFT code, with the learned potential PET-MAD choosing the steps (83 atoms): 803 s on 16 vCPUs (AMD EPYC).", "rev-vdW-DF2 relaxation of a slab in our DFT code (80 atoms): 58 s on 16 vCPUs (Intel Xeon).", "rev-vdW-DF2 single point on a slab in our DFT code, with a search for lower electronic states, 3 runs (80 to 83 atoms): 42 to 414 s each on 16 vCPUs (AMD EPYC).", "r²SCAN+rVV10 single point on a slab in our DFT code, with a search for lower electronic states, 2 runs (80 to 83 atoms): 184 to 243 s each on 16 vCPUs (AMD EPYC, Intel Xeon).", "optB88-vdW single point on a slab in our DFT code, with a search for lower electronic states, 2 runs (80 to 83 atoms): 66 to 99 s each on 16 vCPUs (AMD EPYC, Intel Xeon).", "RPBE single point on a slab in our DFT code, with a search for lower electronic states, 2 runs (80 to 83 atoms): 40 to 84 s each on 16 vCPUs (AMD EPYC, Intel Xeon).", "searches for saddles and their ends with a learned potential, and not DFT (83 atoms): 23 s on one shared H100.", "rev-vdW-DF2 force constants of an adsorbate by finite differences in our DFT code (83 atoms): 668 s on 16 vCPUs (Intel Xeon)."]}